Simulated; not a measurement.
{"formula": "C17H15BrO", "space_group": "P-1", "property": "electric field gradients and quadrupole couplings", "method": {"name": "r²SCAN+rVV10", "program": "dft", "known_error": "In our tests on 74 crystals, 83 quadrupole couplings of various elements lay typically 10% from the measured ones, and within 25% four times in five, though small ones can be far off."}, "notes": ["The gradients are for atoms at rest. Vzz is the tensor's principal value of largest size. A coupling is the size of eQVzz/h, for the isotope's tabulated quadrupole moment Q (Stone, IAEA, INDC(NDS)-0833, 2021). A site's number counts its element's sites in the structure's order.", "Our tests had no ²H. Where water or a CH₃, NH₃ or NH₄ group turns, a measured coupling is an average, and can be far smaller.", "The remaining notes are on the crystal's structure and ground state.", "In a crystal of molecules, the gap in r²SCAN+rVV10 was typically 35 to 45% narrower than by G₀W₀ in our tests."], "caution": "Some of these results are doubtful; see the notes after them.", "values": {"sites": {"C1": {"Vzz_1e21_V_per_m2": 2.57, "asymmetry": 0.22}, "C2": {"Vzz_1e21_V_per_m2": 4.43, "asymmetry": 0.21}, "C3": {"Vzz_1e21_V_per_m2": -3.7, "asymmetry": 0.62}, "C4": {"Vzz_1e21_V_per_m2": 4.17, "asymmetry": 0.29}, "C5": {"Vzz_1e21_V_per_m2": 2.22, "asymmetry": 0.48}, "C6": {"Vzz_1e21_V_per_m2": 2.35, "asymmetry": 0.32}, "C7": {"Vzz_1e21_V_per_m2": 0.53, "asymmetry": 0.92}, "C8": {"Vzz_1e21_V_per_m2": 3.55, "asymmetry": 0.12}, "C9": {"Vzz_1e21_V_per_m2": 3.42, "asymmetry": 0.08}, "C10": {"Vzz_1e21_V_per_m2": 2.56, "asymmetry": 0.28}, "C11": {"Vzz_1e21_V_per_m2": 2.84, "asymmetry": 0.21}, "C12": {"Vzz_1e21_V_per_m2": 2.8, "asymmetry": 0.19}, "C13": {"Vzz_1e21_V_per_m2": 2.56, "asymmetry": 0.29}, "C14": {"Vzz_1e21_V_per_m2": 3.04, "asymmetry": 0.29}, "C15": {"Vzz_1e21_V_per_m2": -0.55, "asymmetry": 1.0}, "C16": {"Vzz_1e21_V_per_m2": 2.71, "asymmetry": 0.36}, "C17": {"Vzz_1e21_V_per_m2": 3.11, "asymmetry": 0.1}, "H1": {"Vzz_1e21_V_per_m2": 2.73, "asymmetry": 0.03, "isotope": "2H", "quadrupole_coupling_size_MHz": 0.189, "highest_NQR_line_MHz": 0.143}, "H2": {"Vzz_1e21_V_per_m2": 2.81, "asymmetry": 0.03, "isotope": "2H", "quadrupole_coupling_size_MHz": 0.194, "highest_NQR_line_MHz": 0.147}, "H3": {"Vzz_1e21_V_per_m2": 2.77, "asymmetry": 0.02, "isotope": "2H", "quadrupole_coupling_size_MHz": 0.191, "highest_NQR_line_MHz": 0.145}, "H4": {"Vzz_1e21_V_per_m2": 2.83, "asymmetry": 0.07, "isotope": "2H", "quadrupole_coupling_size_MHz": 0.196, "highest_NQR_line_MHz": 0.15}, "H5": {"Vzz_1e21_V_per_m2": 2.84, "asymmetry": 0.07, "isotope": "2H", "quadrupole_coupling_size_MHz": 0.196, "highest_NQR_line_MHz": 0.151}, "H6": {"Vzz_1e21_V_per_m2": 2.77, "asymmetry": 0.02, "isotope": "2H", "quadrupole_coupling_size_MHz": 0.192, "highest_NQR_line_MHz": 0.145}, "H7": {"Vzz_1e21_V_per_m2": 2.83, "asymmetry": 0.03, "isotope": "2H", "quadrupole_coupling_size_MHz": 0.195, "highest_NQR_line_MHz": 0.148}, "H8": {"Vzz_1e21_V_per_m2": 2.89, "asymmetry": 0.07, "isotope": "2H", "quadrupole_coupling_size_MHz": 0.2, "highest_NQR_line_MHz": 0.153}, "H9": {"Vzz_1e21_V_per_m2": 2.81, "asymmetry": 0.08, "isotope": "2H", "quadrupole_coupling_size_MHz": 0.194, "highest_NQR_line_MHz": 0.149}, "H10": {"Vzz_1e21_V_per_m2": 2.84, "asymmetry": 0.04, "isotope": "2H", "quadrupole_coupling_size_MHz": 0.196, "highest_NQR_line_MHz": 0.149}, "H11": {"Vzz_1e21_V_per_m2": 2.79, "asymmetry": 0.07, "isotope": "2H", "quadrupole_coupling_size_MHz": 0.193, "highest_NQR_line_MHz": 0.148}, "H12": {"Vzz_1e21_V_per_m2": 2.86, "asymmetry": 0.07, "isotope": "2H", "quadrupole_coupling_size_MHz": 0.198, "highest_NQR_line_MHz": 0.152}, "H13": {"Vzz_1e21_V_per_m2": 2.77, "asymmetry": 0.02, "isotope": "2H", "quadrupole_coupling_size_MHz": 0.191, "highest_NQR_line_MHz": 0.145}, "H14": {"Vzz_1e21_V_per_m2": 2.77, "asymmetry": 0.03, "isotope": "2H", "quadrupole_coupling_size_MHz": 0.191, "highest_NQR_line_MHz": 0.145}, "H15": {"Vzz_1e21_V_per_m2": 2.84, "asymmetry": 0.08, "isotope": "2H", "quadrupole_coupling_size_MHz": 0.196, "highest_NQR_line_MHz": 0.151}, "O": {"Vzz_1e21_V_per_m2": -17.3, "asymmetry": 0.13, "isotope": "17O", "quadrupole_coupling_size_MHz": 10.7, "highest_NQR_line_MHz": 3.2}, "Br": {"Vzz_1e21_V_per_m2": 71.6, "asymmetry": 0.1, "Vzz_axis": "towards a neighbouring C", "isotope": "79Br", "quadrupole_coupling_size_MHz": 535, "highest_NQR_line_MHz": 268}}}, "structure": {"cell": {"a": 5.832, "b": 7.495, "c": 15.595, "alpha": 100.08, "beta": 98.55, "gamma": 96.67}, "sites": [["C", "2i", 0.0032, 0.3186, 0.3761], ["C", "2i", 0.0332, 0.7193, 0.5359], ["C", "2i", 0.0466, 0.3925, 0.2115], ["C", "2i", 0.1511, 0.2338, 0.6075], ["C", "2i", 0.1674, 0.2424, 0.5229], ["C", "2i", 0.1728, 0.6769, 0.7742], ["C", "2i", 0.1906, 0.9699, 0.1265], ["C", "2i", 0.1926, 0.7116, 0.691], ["C", "2i", 0.2218, 0.3877, 0.3594], ["C", "2i", 0.2438, 0.4269, 0.2769], ["C", "2i", 0.2919, 0.2128, 0.7612], ["C", "2i", 0.3203, 0.9347, 0.283], ["C", "2i", 0.3249, 0.1863, 0.6727], ["C", "2i", 0.3557, 0.9107, 0.1952], ["C", "2i", 0.4097, 0.2006, 0.9214], ["C", "2i", 0.4486, 0.1677, 0.8274], ["C", "2i", 0.4751, 0.8867, 0.3484], ["H", "2i", -0.0107, 0.266, 0.6294], ["H", "2i", 0.0411, 0.0171, 0.1532], ["H", "2i", 0.1261, 0.8591, 0.0692], ["H", "2i", 0.1388, 0.2711, 0.7782], ["H", "2i", 0.1685, 0.9948, 0.3], ["H", "2i", 0.2779, 0.0823, 0.1012], ["H", "2i", 0.2627, 0.2758, 0.9288], ["H", "2i", 0.3239, 0.7029, 0.8267], ["H", "2i", 0.3267, 0.2207, 0.4969], ["H", "2i", 0.3605, 0.7654, 0.6771], ["H", "2i", 0.3758, 0.4148, 0.4108], ["H", "2i", 0.4112, 0.4844, 0.264], ["H", "2i", 0.3725, 0.0715, 0.944], ["H", "2i", 0.4351, 0.7209, 0.0338], ["H", "2i", 0.4416, 0.9064, 0.4157], ["O", "2i", 0.2298, 0.7198, 0.5157], ["Br", "2i", 0.0791, 0.4387, 0.0975]], "relaxed_in": "r²SCAN+rVV10", "starting_structure": "a measured one from the Crystallography Open Database"}, "ground_state": {"method": "r²SCAN+rVV10", "program": "dft", "energy_above_hull_meV_per_atom": 170, "magnetic_order": "none"}, "notes_on_the_results": {"notes": ["By Löwdin's projections, Br's p orbital along the axis of Vzz holds 1.22 electrons, and the two across it 1.94 each on average. These counts move charge from anions to cations, so they compare only between sites with like neighbours, and to about 0.03 electron. In our tests such counts followed large changes of a gradient, but not always those of about 10%.", "Where the asymmetry is near 1, Vzz's sign and axis say little.", "The remaining notes are on the crystal's structure and ground state.", "Its volume ends 8% smaller than in the measured structure from which it began. The calculation leaves out thermal and zero-point expansion."]}, "run_times": {"this_property": ["r²SCAN+rVV10 single point with electric field gradients (68 atoms, 70 k-points): 34 s on 16 vCPUs (Intel Xeon).", "r²SCAN+rVV10 single point (68 atoms, 70 k-points): 52 s on 16 vCPUs (Intel Xeon).", "Together these used 23 vCPU-minutes."]}}